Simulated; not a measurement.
{"series": "Wet etching of GeH₂(GeH₃)–GeH₃, with no further water molecules", "what_changes": "the etchant", "about": "These values are gathered from the members' own records, and the series may have further members that aren't given here. A pair of members is compared in the methods that have both. The methods disagree on it if two put it in opposite orders, each by more than any stated margin, and it's otherwise too close to tell if one is within that margin. Signs are counted likewise. A percentage is null where the mean size is within the margin. Agreement between methods doesn't show that they're right.", "quantities": [{"quantity": "the free-energy barrier at 25 °C, in kJ/mol, as the largest rise from the separate reactants, their complex or an intermediate", "methods_and_checks": ["Each cluster is a free molecule, whose name gives the bond that breaks after a dash, or as atoms 1 and 2 of its SMILES, and one step's rate isn't a film's etch rate. The functionals' values are def2-TZVPD single points by PySCF 2.15.1, in SMD water unless another continuum is named, on B3LYP-D4's structures, which a learned potential proposed, and with B3LYP-D4's vibrations. Any CCSD(T) is Psi4 1.11's DLPNO, with MP2's correction to the basis limit and ωB97M-V's solvation. The separate reactants are the cluster alone, and the etchant with its waters, each at 1 mol/L but for water, which is pure. Every method's barrier is along the path whose top is the lowest found by ωB97M-V, though it may start from a minimum beside that path, and every method's highest free energy is on that same path, which needn't be the lowest by the other methods. These calculations missed their check against measurements. ωB97M-V's barriers are 13 kJ/mol (17%) off on average for molecules in water, and order 49 of 53 clearly different pairs rightly, but its differences are about as far off as the measured ones are large. Against films' etch rates it's 27 kJ/mol (30%) off for Si, Ge and their compounds, and 44 (54%) too low for metals' oxides. It orders only 24 of 35 clear pairs of films rightly, and wrongly makes nitride faster than silica in dilute HF, and Ge slower than Si in H₂O₂.", {"for": ["OH⁻", "F⁻", "HF₂⁻", "HO₂⁻, as an oxidant"], "about": "The continuum alone hydrates a small ion too weakly, so with few waters the separate reactants lie too high, by tens of kJ/mol where there are none, and the levels above them are too low. The barrier can still be much higher, with so little water to carry a proton or hydrate the group that leaves."}, {"for": ["OH⁻"], "about": "Water's own path also runs in such a bath, so a barrier above water's doesn't mean that this etchant slows the step."}, {"for": ["H₂O₂, as an oxidant", "HO₂⁻, as an oxidant"], "about": "In our oxidations by peroxides, ωB97M-V is on average 14 kJ/mol (about 12% of the barrier) above CCSD(T) at 100 highest saddles whose O–O is over 1.7 Å, by up to 49, but on average level with it at 292 shorter ones. So a barrier with a long O–O is probably too high, and its choice between two mechanisms with unlike O–O lengths is unreliable."}, {"for": ["H₂O₂, as an oxidant", "HO₂⁻, as an oxidant"], "about": "The products' complex is the lowest oxidised form that was found, which may lie further steps beyond the last saddle."}], "members": [{"member": "water", "note": "Direct.", "ωB97M-V": 197.8, "PBE0-D3(BJ)": 195.7, "r²SCAN-D4": 192.9, "LC-ωPBE-D3(BJ)": 218.2, "CCSD(T)": 211.8, "ωB97M-V in C-PCM": 201.8}, {"member": "OH⁻", "note": "Associative.", "ωB97M-V": 72.3, "PBE0-D3(BJ)": 66.1, "r²SCAN-D4": 57.2, "LC-ωPBE-D3(BJ)": 87.6, "CCSD(T)": 80.7, "ωB97M-V in C-PCM": 50.7}, {"member": "HF", "note": "Direct.", "ωB97M-V": 193.7, "PBE0-D3(BJ)": 193.9, "r²SCAN-D4": 183.1, "LC-ωPBE-D3(BJ)": 195.8, "CCSD(T)": 208.9, "ωB97M-V in C-PCM": 213.7}, {"member": "F⁻", "note": "Direct. Its record lists a doubt.", "ωB97M-V": 59.2, "PBE0-D3(BJ)": 68.4, "r²SCAN-D4": 57.2, "LC-ωPBE-D3(BJ)": 84.8, "CCSD(T)": 63.7, "ωB97M-V in C-PCM": 61.6}, {"member": "HF₂⁻", "note": "Direct.", "ωB97M-V": 131.8, "PBE0-D3(BJ)": 135.7, "r²SCAN-D4": 129.1, "LC-ωPBE-D3(BJ)": 151.6, "ωB97M-V in C-PCM": 130.2}, {"member": "H₂O₂, as an oxidant", "note": "Oxidation in one step. Its record lists a doubt.", "ωB97M-V": 188.6, "PBE0-D3(BJ)": 158.0, "r²SCAN-D4": 114.3, "LC-ωPBE-D3(BJ)": 221.5, "ωB97M-V in C-PCM": 193.5}, {"member": "HO₂⁻, as an oxidant", "note": "Oxidation in one step.", "ωB97M-V": 88.8, "PBE0-D3(BJ)": 73.4, "r²SCAN-D4": 44.7, "LC-ωPBE-D3(BJ)": 114.8, "ωB97M-V in C-PCM": 55.2}], "agreement": {"margin": 4.0, "all methods": {"on_each_member's_sign": {"agree": 7, "disagree": 0}, "on_each_pair's_order": {"agree": 14, "disagree": 6, "too_close_to_tell": 1}}, "PBE0-D3(BJ) against ωB97M-V": {"on_each_member's_sign": {"agree": 7, "disagree": 0}, "on_each_pair's_order": {"agree": 19, "disagree": 0, "too_close_to_tell": 2}, "mean_difference": -5.86, "mean_absolute_difference_as_percent_of_the_mean_size": 7.3, "mean_absolute_difference_in_changes_between_members_as_percent_of_their_mean_size": 21.7}, "r²SCAN-D4 against ωB97M-V": {"on_each_member's_sign": {"agree": 7, "disagree": 0}, "on_each_pair's_order": {"agree": 17, "disagree": 3, "too_close_to_tell": 1}, "mean_difference": -22.0, "mean_absolute_difference_as_percent_of_the_mean_size": 16.5, "mean_absolute_difference_in_changes_between_members_as_percent_of_their_mean_size": 40.9}, "LC-ωPBE-D3(BJ) against ωB97M-V": {"on_each_member's_sign": {"agree": 7, "disagree": 0}, "on_each_pair's_order": {"agree": 18, "disagree": 1, "too_close_to_tell": 2}, "mean_difference": 20.3, "mean_absolute_difference_as_percent_of_the_mean_size": 15.2, "mean_absolute_difference_in_changes_between_members_as_percent_of_their_mean_size": 15.8}, "ωB97M-V in C-PCM against ωB97M-V": {"on_each_member's_sign": {"agree": 7, "disagree": 0}, "on_each_pair's_order": {"agree": 18, "disagree": 3}, "mean_difference": -3.64, "mean_absolute_difference_as_percent_of_the_mean_size": 9.5, "mean_absolute_difference_in_changes_between_members_as_percent_of_their_mean_size": 28.9}, "CCSD(T) against ωB97M-V": {"on_each_member's_sign": {"agree": 4, "disagree": 0}, "on_each_pair's_order": {"agree": 5, "disagree": 0, "too_close_to_tell": 1}, "mean_difference": 10.5, "mean_absolute_difference_as_percent_of_the_mean_size": 8.0, "mean_absolute_difference_in_changes_between_members_as_percent_of_their_mean_size": 7.0}}}, {"quantity": "the path's highest free energy above the separate reactants at 25 °C, in kJ/mol", "methods_and_checks": ["Each cluster is a free molecule, whose name gives the bond that breaks after a dash, or as atoms 1 and 2 of its SMILES, and one step's rate isn't a film's etch rate. The functionals' values are def2-TZVPD single points by PySCF 2.15.1, in SMD water unless another continuum is named, on B3LYP-D4's structures, which a learned potential proposed, and with B3LYP-D4's vibrations. Any CCSD(T) is Psi4 1.11's DLPNO, with MP2's correction to the basis limit and ωB97M-V's solvation. The separate reactants are the cluster alone, and the etchant with its waters, each at 1 mol/L but for water, which is pure. Every method's barrier is along the path whose top is the lowest found by ωB97M-V, though it may start from a minimum beside that path, and every method's highest free energy is on that same path, which needn't be the lowest by the other methods. These calculations missed their check against measurements. ωB97M-V's barriers are 13 kJ/mol (17%) off on average for molecules in water, and order 49 of 53 clearly different pairs rightly, but its differences are about as far off as the measured ones are large. Against films' etch rates it's 27 kJ/mol (30%) off for Si, Ge and their compounds, and 44 (54%) too low for metals' oxides. It orders only 24 of 35 clear pairs of films rightly, and wrongly makes nitride faster than silica in dilute HF, and Ge slower than Si in H₂O₂.", {"for": ["OH⁻", "F⁻", "HF₂⁻", "HO₂⁻, as an oxidant"], "about": "The continuum alone hydrates a small ion too weakly, so with few waters the separate reactants lie too high, by tens of kJ/mol where there are none, and the levels above them are too low. The barrier can still be much higher, with so little water to carry a proton or hydrate the group that leaves."}, {"for": ["OH⁻"], "about": "Water's own path also runs in such a bath, so a barrier above water's doesn't mean that this etchant slows the step."}, {"for": ["H₂O₂, as an oxidant", "HO₂⁻, as an oxidant"], "about": "In our oxidations by peroxides, ωB97M-V is on average 14 kJ/mol (about 12% of the barrier) above CCSD(T) at 100 highest saddles whose O–O is over 1.7 Å, by up to 49, but on average level with it at 292 shorter ones. So a barrier with a long O–O is probably too high, and its choice between two mechanisms with unlike O–O lengths is unreliable."}, {"for": ["H₂O₂, as an oxidant", "HO₂⁻, as an oxidant"], "about": "The products' complex is the lowest oxidised form that was found, which may lie further steps beyond the last saddle."}], "members": [{"member": "water", "ωB97M-V": 197.8, "PBE0-D3(BJ)": 195.7, "r²SCAN-D4": 192.9, "LC-ωPBE-D3(BJ)": 218.2, "CCSD(T)": 211.8, "ωB97M-V in C-PCM": 201.8}, {"member": "OH⁻", "ωB97M-V": 72.3, "PBE0-D3(BJ)": 66.1, "r²SCAN-D4": 57.2, "LC-ωPBE-D3(BJ)": 87.6, "CCSD(T)": 80.7, "ωB97M-V in C-PCM": 43.2}, {"member": "HF", "ωB97M-V": 193.7, "PBE0-D3(BJ)": 193.9, "r²SCAN-D4": 183.1, "LC-ωPBE-D3(BJ)": 195.8, "CCSD(T)": 208.9, "ωB97M-V in C-PCM": 213.7}, {"member": "F⁻", "ωB97M-V": 59.2, "PBE0-D3(BJ)": 68.4, "r²SCAN-D4": 57.2, "LC-ωPBE-D3(BJ)": 84.8, "CCSD(T)": 63.7, "ωB97M-V in C-PCM": 61.6}, {"member": "HF₂⁻", "ωB97M-V": 131.8, "PBE0-D3(BJ)": 135.7, "r²SCAN-D4": 129.1, "LC-ωPBE-D3(BJ)": 151.6, "ωB97M-V in C-PCM": 130.2}, {"member": "H₂O₂, as an oxidant", "ωB97M-V": 188.6, "PBE0-D3(BJ)": 158.0, "r²SCAN-D4": 114.3, "LC-ωPBE-D3(BJ)": 221.5, "ωB97M-V in C-PCM": 193.5}, {"member": "HO₂⁻, as an oxidant", "ωB97M-V": 88.8, "PBE0-D3(BJ)": 73.4, "r²SCAN-D4": 44.7, "LC-ωPBE-D3(BJ)": 114.8, "ωB97M-V in C-PCM": 55.2}], "agreement": {"margin": 4.0, "all methods": {"on_each_member's_sign": {"agree": 7, "disagree": 0}, "on_each_pair's_order": {"agree": 14, "disagree": 6, "too_close_to_tell": 1}}, "PBE0-D3(BJ) against ωB97M-V": {"on_each_member's_sign": {"agree": 7, "disagree": 0}, "on_each_pair's_order": {"agree": 19, "disagree": 0, "too_close_to_tell": 2}, "mean_difference": -5.86, "mean_absolute_difference_as_percent_of_the_mean_size": 7.3, "mean_absolute_difference_in_changes_between_members_as_percent_of_their_mean_size": 21.7}, "r²SCAN-D4 against ωB97M-V": {"on_each_member's_sign": {"agree": 7, "disagree": 0}, "on_each_pair's_order": {"agree": 17, "disagree": 3, "too_close_to_tell": 1}, "mean_difference": -22.0, "mean_absolute_difference_as_percent_of_the_mean_size": 16.5, "mean_absolute_difference_in_changes_between_members_as_percent_of_their_mean_size": 40.9}, "LC-ωPBE-D3(BJ) against ωB97M-V": {"on_each_member's_sign": {"agree": 7, "disagree": 0}, "on_each_pair's_order": {"agree": 18, "disagree": 1, "too_close_to_tell": 2}, "mean_difference": 20.3, "mean_absolute_difference_as_percent_of_the_mean_size": 15.2, "mean_absolute_difference_in_changes_between_members_as_percent_of_their_mean_size": 15.8}, "ωB97M-V in C-PCM against ωB97M-V": {"on_each_member's_sign": {"agree": 7, "disagree": 0}, "on_each_pair's_order": {"agree": 18, "disagree": 3}, "mean_difference": -4.71, "mean_absolute_difference_as_percent_of_the_mean_size": 10.3, "mean_absolute_difference_in_changes_between_members_as_percent_of_their_mean_size": 30.9}, "CCSD(T) against ωB97M-V": {"on_each_member's_sign": {"agree": 4, "disagree": 0}, "on_each_pair's_order": {"agree": 5, "disagree": 0, "too_close_to_tell": 1}, "mean_difference": 10.5, "mean_absolute_difference_as_percent_of_the_mean_size": 8.0, "mean_absolute_difference_in_changes_between_members_as_percent_of_their_mean_size": 7.0}}}, {"quantity": "the free energy of the whole reaction with the neutral reagent, between separate molecules with no explicit water at 25 °C, in kJ/mol", "methods_and_checks": ["Each cluster is a free molecule, whose name gives the bond that breaks after a dash, or as atoms 1 and 2 of its SMILES, and one step's rate isn't a film's etch rate. The functionals' values are def2-TZVPD single points by PySCF 2.15.1, in SMD water unless another continuum is named, on B3LYP-D4's structures, which a learned potential proposed, and with B3LYP-D4's vibrations. Any CCSD(T) is Psi4 1.11's DLPNO, with MP2's correction to the basis limit and ωB97M-V's solvation. The separate reactants are the cluster alone, and the etchant with its waters, each at 1 mol/L but for water, which is pure.", "Against eight measured equilibria, ωB97M-V's net reactions are 28 kJ/mol (109%) too favourable for the four in which HF replaces a borate's OH, and 6 (47%) off on average for the rest.", {"for": ["HF"], "about": "Against the NBS tables (Wagman et al., J. Phys. Chem. Ref. Data 11, Suppl. 2, 1982), ωB97M-V in SMD hydrates a lone HF 14 kJ/mol (43%) too weakly, and a water 4 kJ/mol (16%) too strongly, which by itself makes the side with HF too high."}], "members": [{"member": "water", "ωB97M-V": 8.3, "PBE0-D3(BJ)": 20.3, "r²SCAN-D4": 10.3, "LC-ωPBE-D3(BJ)": 12.8, "CCSD(T)": 15.0, "ωB97M-V in C-PCM": 9.5}, {"member": "HF", "ωB97M-V": -25.9, "PBE0-D3(BJ)": -11.1, "r²SCAN-D4": -23.6, "LC-ωPBE-D3(BJ)": -20.6, "CCSD(T)": -14.6, "ωB97M-V in C-PCM": -20.6}, {"member": "H₂O₂, as an oxidant", "ωB97M-V": -341.5, "PBE0-D3(BJ)": -325.2, "r²SCAN-D4": -334.5, "LC-ωPBE-D3(BJ)": -339.6, "CCSD(T)": -347.4, "ωB97M-V in C-PCM": -335.0}], "agreement": {"margin": 4.0, "all methods": {"on_each_member's_sign": {"agree": 3, "disagree": 0}, "on_each_pair's_order": {"agree": 3, "disagree": 0}}, "PBE0-D3(BJ) against ωB97M-V": {"on_each_member's_sign": {"agree": 3, "disagree": 0}, "on_each_pair's_order": {"agree": 3, "disagree": 0}, "mean_difference": 14.4, "mean_absolute_difference_as_percent_of_the_mean_size": 11.5, "mean_absolute_difference_in_changes_between_members_as_percent_of_their_mean_size": 1.2}, "r²SCAN-D4 against ωB97M-V": {"on_each_member's_sign": {"agree": 3, "disagree": 0}, "on_each_pair's_order": {"agree": 3, "disagree": 0}, "mean_difference": 3.77, "mean_absolute_difference_as_percent_of_the_mean_size": 3.0, "mean_absolute_difference_in_changes_between_members_as_percent_of_their_mean_size": 1.4}, "LC-ωPBE-D3(BJ) against ωB97M-V": {"on_each_member's_sign": {"agree": 3, "disagree": 0}, "on_each_pair's_order": {"agree": 3, "disagree": 0}, "mean_difference": 3.9, "mean_absolute_difference_as_percent_of_the_mean_size": 3.1, "mean_absolute_difference_in_changes_between_members_as_percent_of_their_mean_size": 1.0}, "CCSD(T) against ωB97M-V": {"on_each_member's_sign": {"agree": 3, "disagree": 0}, "on_each_pair's_order": {"agree": 3, "disagree": 0}, "mean_difference": 4.03, "mean_absolute_difference_as_percent_of_the_mean_size": 6.4, "mean_absolute_difference_in_changes_between_members_as_percent_of_their_mean_size": 4.9}, "ωB97M-V in C-PCM against ωB97M-V": {"on_each_member's_sign": {"agree": 3, "disagree": 0}, "on_each_pair's_order": {"agree": 3, "disagree": 0}, "mean_difference": 4.33, "mean_absolute_difference_as_percent_of_the_mean_size": 3.5, "mean_absolute_difference_in_changes_between_members_as_percent_of_their_mean_size": 1.5}}}]}